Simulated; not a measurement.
{"formula": "Fe4N", "space_group": "Pm-3m", "property": "relaxed structure and ground state", "method": {"name": "r²SCAN", "program": "VASP 6.6.1", "in_general": "The crystal is relaxed with density functional theory in VASP, a plane-wave PAW code, using r²SCAN, a meta-GGA functional, with spin. DFT starts from a learned potential's guess (PET-MAD or PET-OMat) where that lies near the starting structure, and from the starting structure too where the guess goes far. A few collinear magnetic orders are tried wherever a moment survives, and the relaxation keeps the starting symmetry unless such an order lowers it. All this is at 0 K, for perfectly ordered crystals, without zero-point energy, spin–orbit coupling, a Hubbard U or long-range dispersion forces. VASP gives the energies, forces and stresses, and our own optimiser moves the atoms and the cell, with the stress corrected for the finite cutoff.", "caveats": ["In our tests r²SCAN made most magnetic metals' net moments too large, a few by over half. A weak moment can be several times too large, and even a large one may not be real.", "This is the accepted structure, with N in an octahedron of Fe. It has also been described in P-43m."]}, "notes": ["In our tests r²SCAN made most magnetic metals' net moments too large, a few by over half. A weak moment can be several times too large, and even a large one may not be real."], "values": {"volume_Å3_per_atom": 10.9, "density_g_per_cm3": 7.23, "formation_energy_eV_per_atom": -0.06, "cohesive_energy_eV_per_atom": 4.75, "band_gap_eV": 0.0, "magnetic_order": "ferromagnetic", "net_spin_moment_μB_per_formula_unit": 10.85, "largest_atomic_spin_moment_μB": 3.12}, "structure": {"cell": {"a": 3.791}, "sites": [["Fe", "1a", 0, 0, 0], ["Fe", "3c", 0, 0.5, 0.5], ["N", "1b", 0.5, 0.5, 0.5]], "relaxed_in": "r²SCAN", "starting_structure": "a calculated one from the Alexandria database", "before_relaxation": {"space_group": "Pm-3m", "cell": {"a": 3.793}, "sites": [["Fe", "1a", 0, 0, 0], ["Fe", "3c", 0, 0.5, 0.5], ["N", "1b", 0.5, 0.5, 0.5]]}}, "notes_on_the_results": {"notes": ["Relaxed Fe₄N: space group Pm-3m, 5 atoms in the primitive cell, 10.90 Å³ per atom, 7.23 g/cm³", "Neighbours: Fe1 has 12 Fe at 2.68 Å [cuboctahedron]. Fe2 has 2 N at 1.90 Å (180° apart) and 12 Fe at 2.68 Å. N has 6 Fe at 1.90 Å [NFe₆ octahedron].", "Formation energy: −0.060 eV per atom, from ferromagnetic bcc Fe (space group Im-3m) and N₂ molecules.", "Cohesive energy: 4.75 eV per atom, from free atoms. The elements' own are Fe 4.66, N 4.78. These all leave out spin–orbit coupling, which usually lowers a free atom's energy more than a bound one's, and so would probably lower the crystal's cohesive energy by up to about 0.05 eV per atom.", "Magnetism: ferromagnetic, with a net moment of 10.85 μB per formula unit (μ₀M = 2.321 T). The pairs that N bridges at over 140° are Fe–N–Fe at 3.79 Å (180°). The moments within atomic spheres, whose radii are about 0.4 of each atom's shortest bond and so grow with it, are Fe1 3.12, Fe2 2.51, N 0.07 μB.", "This is the lowest state found from 11 collinear starts. On the structure relaxed from parallel spins, rougher runs with fewer k-points give the states these energies in meV per Fe, by the share of pairs that are opposed: parallel, 0; 1/3 of Fe1–Fe2 at 2.68 Å, 2/3 of Fe2–Fe2 at 2.68 Å and none of bridged Fe2–Fe2 at 3.79 Å, +118; 1/4 of Fe1–Fe2 at 2.68 Å, 1/4 of Fe2–Fe2 at 2.68 Å and half of bridged Fe2–Fe2 at 3.79 Å, +130; half of Fe1–Fe2 at 2.68 Å, half of Fe2–Fe2 at 2.68 Å and all of bridged Fe2–Fe2 at 3.79 Å, +215. With each relaxed and with the full k-points, the best other state of short period (2/3 of Fe1–Fe2 at 2.68 Å, 2/3 of Fe2–Fe2 at 2.68 Å and none of bridged Fe2–Fe2 at 3.79 Å) lies 269 meV per Fe higher. An order that turns over less often, as with two layers up and two down, or unevenly, as with one spin in four, lies closer to parallel spins, at +103 meV per Fe with the full k-points, but isn't counted as the best other state. At least one more order whose period is longer than the shortest in its direction lies closer too, and isn't counted either. The list leaves out further states, from +136 up.", "Band gap (r²SCAN): none, so it is a metal. The density of states at the Fermi level, averaged over about 0.1 eV, is 0.47 per eV per atom. Its spin polarisation is 60%, in favour of the minority spin."]}, "run_times": {"this_calculation": ["The learned potential PET-OMat, first guess at the structure, which DFT may not use (5 atoms): 9 s on 4 vCPUs (AMD EPYC).", "VASP, r²SCAN single point, 15 runs: from 43 s (5 atoms, 5×5×5 k-mesh, spin-polarised, light settings) to 9.6 min (10 atoms, 6×6×6 k-mesh, spin-polarised, light settings) on 4 vCPUs (AMD EPYC), summing to 65 min.", "VASP, r²SCAN single point, 2 runs (spin-polarised): 16 min (20 atoms, 108 k-points, light settings) and 51 min (10 atoms, 432 k-points) on 16 vCPUs.", "The learned potential PET-OMat, finite-difference Hessian to precondition DFT's relaxation, 5 runs: from 8 s to 10 s (both of those: 5 atoms) on 4 vCPUs (AMD EPYC), summing to 46 s.", "VASP, r²SCAN relaxation (5 atoms, 500 k-points, spin-polarised, 3 steps): 3.7 min on 4 vCPUs (AMD EPYC).", "VASP, r²SCAN relaxation, 4 runs (spin-polarised): from 4.6 min (5 atoms, 864 k-points, 3 steps) to 61 min (10 atoms, 192 k-points, 5 steps) on 16 vCPUs, summing to 81 min.", "VASP, r²SCAN single point with band energies (5 atoms, 864 k-points, bands at 85 k-points, spin-polarised): 5.5 min on 4 vCPUs (AMD EPYC).", "Together these used 44 vCPU-hours."]}}